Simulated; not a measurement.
{"step": "SiH4* → SiH3* + H*", "covered_by": "C6H6*, 3 in the cell, or 1.7 a nm²", "abbreviations": {"C6H6": "benzene, C6H6"}, "face": "C54-TiSi₂(111)", "about": "Part of a network of reactions for the thermal atomic layer deposition of TiSi2 on itself. The slab was cut from the crystal at rev-vdW-DF2's lattice (a = 4.805, b = 8.267, c = 8.541 Å), and is 6.9 Å thick, with its lowest 42% of atoms held and Si outermost. In rev-vdW-DF2 it had the lowest surface energy of 26 endings of 9 low-index faces that aren't polar, each in its smallest cell, at chemical potentials midway between those of the film's equilibria with its two neighbouring solids. In rev-vdW-DF2's tests of this slab with Cl, CO and an adatom, a finer k-mesh than the energies' moved an energy of adsorption by up to 0.01 eV (1.1%), a wider cell (where the site was the same) by 0.006 eV (0.5%), and more held layers by 0.04 eV (3.5%), where the percentages are of those energies' mean size. The film is taken to be this form of the crystal, though it may grow in another, or be amorphous.", "method": "Plane-wave PAW DFT in our DFT code. rev-vdW-DF2 made the structures and vibrations, from starts that learned potentials proposed, and r²SCAN+rVV10, optB88-vdW and RPBE are single points on those structures. optB88-vdW is close kin to rev-vdW-DF2, so their agreement shows little. RPBE has no dispersion, so it binds large fragments too weakly, to the slab and to each other. A star marks what is adsorbed. Energies are electronic, with no zero-point energy unless they say so. PET-MAD ran with D3 dispersion. The slab is Ti32Si64, with its lowest 40 atoms held, in a cell of 1.82 nm² by 25 Å, with a dipole correction. Its k-mesh is 2×2 shifted for structures and 2×2 shifted for energies, which are extrapolated from a Gaussian smearing of 0.2 eV. Each energy had a search for lower electronic states. rev-vdW-DF2's also tested for a magnet, and the other methods have spin only where it found one. In a bond or a structure the slab's atoms are marked (s) and the layer's (l), and z is from the slab's highest atom under the layer alone. Atoms count as bonded within 1.22 times the sum of their covalent radii plus 0.1 Å, and hollows of different stacking aren't told apart. Wavenumbers are with the slab held still, so by the reduced mass the stretch of a bond to one of its atoms is too low, by up to about half where that atom is much the lighter. The layer is held still too, so the stretch of a heavy atom's bond to one of its light atoms can be several times too low. The layer's copies are spectators, and whatever the equation names is added to them. Every structure has that same count, which stay whole on the slab but are arranged anew, and its energy is taken against the layer alone, as its own search arranged it, which needn't be the lowest way. What is added can squeeze the spectators into the rest of a small cell, which can cost more than on a wide face at this coverage. Only a metal atom that is added, bare or in a complex, may bond to spectators, and not if one of its ligands is their like. Any other bond to one counts as another species, and so as another step. Whether such a layer would form, or last at a process's temperature, isn't tested here. Each reactant and product is at its lowest found, in a cell of its own with the whole layer. But SiH4* was sought by landing the free molecule, so a lower form may lie behind a barrier. A path may pass through such a form, and the values still count from the given one.", "the_layer_alone_in_rev-vdW-DF2": {"copies_by_their_bonds": {"no bond to the slab": 3}}, "search": "The learned potential PET-MAD began 18 scans and 40 guesses with the bonds half made, tried tops in 64 further arrangements of the spectators, and refined the lowest. DFT tried 4 of its lowest paths, and a lower one may exist. Moves between sites, of the spectators too, are taken to be faster than the step.", "known_errors": ["Against 15 barriers of small molecules on Ru, Rh, Ir and NiAl, derived from measurements (three are those of functionals that match molecular beams, one of them RPBE), the mean absolute error was 0.41 eV (46% of the mean size) in rev-vdW-DF2, 0.50 (55%) in r²SCAN+rVV10, 0.35 (39%) in optB88-vdW and 0.16 (18%) in RPBE. On average rev-vdW-DF2 put the 7 from the gas 0.56 eV (77%) too low, the 5 splittings on the surface 0.29 eV (31%) too low and the 3 recombinations 0.28 eV (22%) too high. In rev-vdW-DF2, 29 differences between them of over 0.2 eV (0.87 on average) were 58% off, and 86% had the right sign. So rev-vdW-DF2 missed our pass mark (0.2 eV and 25%, with differences under 50% off and 85% right in sign). RPBE met it. Trends between faces are barely tested. No measured case had a halogen, a precursor or a large ligand, or was on Mo or a silicide.", "That check is of clean faces. Among spectators only two values were checked, water's binding among O on Ru and CO's barrier to burning among O on Rh (with 0.44 of a layer, against the measured 0.5), and the mean absolute error was 0.18 eV (20% of the mean size) in rev-vdW-DF2, 0.33 (37%) in r²SCAN+rVV10, 0.18 (21%) in optB88-vdW and 0.27 (30%) in RPBE. These are too few for a pass.", "A lower arrangement may exist. A fragment that is no step's reactant has seldom had such a start.", "Of 161 random states and tops on covered faces, a search twice as long from another seed found one lower by over 0.1 eV for 29 (18%), by 1.12 eV at most, and only a higher one for 25. It found one for 1 of the 2 that had none.", "In 14 random cases with no spin in the narrower cells, VASP's r²SCAN+rVV10 gave the saddles' heights over their two ends within 0.008 eV of this program's on average (1.0% of their mean size), and 0.04 eV at worst."], "outcome": "In DFT a rough band between a minimum of the reactants and one of the products showed no saddle above both, so the top is the highest minimum on it.", "reaction_energy_eV": {"covered": {"rev-vdW-DF2": -0.46, "r²SCAN+rVV10": -0.53, "RPBE": -0.22, "signs": "agree"}}, "in_rev-vdW-DF2": {"apart": {"SiH4*": "it lies clear of the slab", "H*": "H to 1 Si and 1 Ti", "SiH3*": "Si to 1 Si and 1 Ti; H to 1 Ti"}, "along_the_path": {"before": {"eV_against_the_top_on_the_structures_mesh": -0.01, "parting_Si1–H2_Å": 1.99, "bonded": "Si to 1 Si and 1 Ti; H to 1 Si and 1 Ti"}, "top": {"eV_against_the_top_on_the_structures_mesh": 0.0, "parting_Si1–H2_Å": 2.06, "bonded": "Si to 1 Si and 1 Ti; H to 1 Si and 1 Ti"}, "after": {"eV_against_the_top_on_the_structures_mesh": 0.0, "parting_Si1–H2_Å": 2.06, "bonded": "Si to 1 Si and 1 Ti; H to 1 Si and 1 Ti"}}, "at_the_top": {"bonds_to_the_slab_Å": {"Si1–Ti(s)": [2.74], "Si1–Si(s)": [2.76], "H2–Si(s)": [1.71], "H2–Ti(s)": [1.87]}, "own_bonds_Å": {"Si1–H3": 1.51, "Si1–H4": 1.51, "Si1–H5": 1.51}, "bader_charge_e": -0.66, "bader_charges_e": {"Si1": 1.82, "H2": -0.53, "H3": -0.65, "H4": -0.65, "H5": -0.65}, "work_function_eV": {"the_layer_alone": 4.35, "with_it": 4.45}, "wavenumbers_cm-1": "70 88 205 213 471 485 558 854 882 894 942 1310 2017 2054 2066", "to_the_nearest_spectators_Å": ["H3–H(l) 2.69", "H5–H(l) 2.77", "Si1–H(l) 3.73"], "structure_Å": "Si1 0.00 0.00 1.78; H2 0.89 -1.31 0.47; H3 1.34 0.07 2.48; H4 -0.71 -1.12 2.50; H5 -0.69 1.27 2.20; Ti(s) 0.40 -0.16 -0.92; Si(s) -1.93 -0.68 -0.06; Si(s) 1.17 -2.52 -0.71; H(l) 3.68 -1.24 2.72; H(l) -3.16 2.01 3.22; H(l) 1.14 3.28 3.15"}}, "notes": ["Some of the clean face's values are from a cell of another width.", "The clean face's top is no saddle.", "The two faces' tops are bound in unlike ways, so their difference includes a change of path.", "Where a top lies below the reactants or the products, the barrier is only the rise to the higher of those."], "doubts": ["The barrier to getting through the layer from the gas has no estimate here, and may be what limits this step.", "Some of these results are doubtful; see the notes after them."], "notes_on_the_results": {"doubts": ["SiH4* has a pose 0.17 eV lower in rev-vdW-DF2 that counts as broken, though its Si–H distance is only 2.00 Å, so its energy depends on where a bond is taken to end.", "In rev-vdW-DF2 4 of 5 starts of SiH4* didn't stay as they were. The lowest of those became SiH3* + H*, 0.17 eV below the given state, which may be short-lived."]}, "run_times": ["a search for a fragment's layers with the learned potential PET-MAD (192 atoms): 5,663 s on 16 vCPUs (AMD EPYC).", "anneals by molecular dynamics, and relaxations with a learned potential, and not DFT (132 atoms): 143 s on one shared H100.", "relaxations with a learned potential, and not DFT (132 atoms): 3 s on one shared H100.", "rev-vdW-DF2 relaxation of a slab in our DFT code, 4 runs (132 atoms): 192 to 464 s each on 16 vCPUs (AMD EPYC).", "rev-vdW-DF2 single point on a slab in our DFT code, with a search for lower electronic states, 3 runs (132 to 137 atoms): 32 to 344 s each on 16 vCPUs (AMD EPYC, Intel Xeon).", "a search for a fragment's poses with the learned potential PET-MAD (101 atoms): 196 s on 16 vCPUs (AMD EPYC).", "a search for a step's saddles with the learned potential PET-MAD, 2 runs (101 to 137 atoms): 666 to 2,244 s each on 16 vCPUs (AMD EPYC, Intel Xeon).", "a search for a fragment's poses among spectators with the learned potential PET-MAD (137 atoms): 344 s on 16 vCPUs (Intel Xeon).", "rev-vdW-DF2 search for a saddle and its ends in our DFT code, with the learned potential PET-MAD choosing the steps (137 atoms): 1,564 s on 16 vCPUs (AMD EPYC).", "r²SCAN+rVV10 single point on a slab in our DFT code, with a search for lower electronic states, 2 runs (132 to 137 atoms): 161 to 250 s each on 16 vCPUs (AMD EPYC, Intel Xeon).", "optB88-vdW single point on a slab in our DFT code, with a search for lower electronic states, 2 runs (132 to 137 atoms): 47 to 52 s each on 16 vCPUs (AMD EPYC).", "RPBE single point on a slab in our DFT code, with a search for lower electronic states, 2 runs (132 to 137 atoms): 29 to 50 s each on 16 vCPUs (AMD EPYC).", "rev-vdW-DF2 force constants of an adsorbate by finite differences in our DFT code (137 atoms): 735 s on 16 vCPUs (Intel Xeon)."]}